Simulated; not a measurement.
{"formula": "BaNbS3", "space_group": "P6_3/mmc", "property": "Bader charges", "method": {"name": "r²SCAN, with Bader's analysis of the density", "program": "our DFT code", "known_error": "In our tests on over 100 crystals, our DFT code's and VASP's mean charges of an element differed by 0.01 e in the median, and by about 0.3 e at most, in perchlorates, where our DFT code's match a calculation with all the electrons."}, "notes": ["A Bader charge is not an oxidation state: in a salt it's usually smaller, and in an alloy it also counts how the atoms share the space.", "Our own script averages the atoms' charges, and gives any maximum of the density on a bond between two like atoms of a non-metal or metalloid to those atoms.", "Electrons between the atoms, as in an electride, count as an atom's unless the density has a maximum there."], "values": {"mean_charges_e": {"Ba": 1.57, "Nb": 1.83, "S": -1.13}, "mean_basin_volumes_Å3": {"Ba": 26.7, "Nb": 12.0, "S": 26.7}}, "structure": {"cell": {"a": 6.924, "c": 5.714}, "sites": [["Ba", "2c", "1/3", "2/3", 0.25], ["Nb", "2a", 0, 0, 0], ["S", "6h", 0.8297, 0.6594, 0.25]], "relaxed_in": "r²SCAN", "starting_structure": "a calculated one from the Materials Project"}, "ground_state": {"method": "r²SCAN", "program": "our DFT code", "energy_above_hull_meV_per_atom": 18, "magnetic_order": "none"}, "run_times": {"this_property": ["Our DFT code, r²SCAN single point with Bader charges (10 atoms, 441 k-points): 24 s on 4 vCPUs (AMD EPYC)."]}}